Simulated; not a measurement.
{"formula": "C11H21O2P", "space_group": "P-1", "property": "spin–orbit splittings at the band edges", "method": {"name": "r²SCAN with spin–orbit coupling", "program": "dft", "known_error": "In our tests on 11 semiconductors with no atom heavier than tellurium, r²SCAN's split-off energies were typically 5% under the measured ones (in Carrier and Wei, arXiv:cond-mat/0403409), while its gaps are usually too narrow, and its spin splittings have had only one test against measurement (Sakano et al., arXiv:1205.3005)."}, "notes": ["The bands, and so the gap, were made self-consistent with spin–orbit coupling, with no atom moved.", "The crystal has an inversion, which with time reversal keeps every level twofold, so no band's spins are split.", "Coordinates of k are in the reciprocal axes of the conventional cell.", "The remaining notes are on the crystal's structure and ground state.", "In a crystal of molecules, the gap in r²SCAN+rVV10 was typically 35 to 45% narrower than by G₀W₀ in our tests."], "structure": {"cell": {"a": 6.077, "b": 8.42, "c": 11.71, "alpha": 78.86, "beta": 86.05, "gamma": 80.18}, "sites": [["C", "2i", 0.0103, 0.0931, 0.1339], ["C", "2i", -0.0005, 0.7758, 0.3724], ["C", "2i", 0.0463, 0.8626, 0.6618], ["C", "2i", 0.1105, 0.0467, 0.255], ["C", "2i", 0.1387, 0.8632, 0.299], ["C", "2i", 0.2146, 0.6074, 0.135], ["C", "2i", 0.3382, 0.1035, 0.2503], ["C", "2i", 0.3511, 0.7376, 0.2906], ["C", "2i", 0.4036, 0.4904, 0.7838], ["C", "2i", 0.4157, 0.659, 0.1809], ["C", "2i", 0.4824, 0.2212, 0.915], ["H", "2i", 0.0132, 0.1022, 0.4267], ["H", "2i", 0.0089, 0.7739, 0.8948], ["H", "2i", 0.0482, 0.7309, 0.6889], ["H", "2i", 0.1155, 0.0362, 0.0689], ["H", "2i", 0.0849, 0.7129, 0.1087], ["H", "2i", 0.1548, 0.9429, 0.8634], ["H", "2i", 0.1409, 0.5188, 0.2007], ["H", "2i", 0.2164, 0.888, 0.661], ["H", "2i", 0.2335, 0.2756, 0.5206], ["H", "2i", 0.2661, 0.5503, 0.059], ["H", "2i", 0.2615, 0.4541, 0.7485], ["H", "2i", 0.3052, 0.6385, 0.5152], ["H", "2i", 0.3173, 0.2363, 0.2217], ["H", "2i", 0.3415, 0.546, 0.8593], ["H", "2i", 0.3374, 0.183, 0.8839], ["H", "2i", 0.4096, 0.0741, 0.3364], ["H", "2i", 0.3981, 0.8884, 0.0539], ["H", "2i", 0.4573, 0.0465, 0.1902], ["H", "2i", 0.4259, 0.2802, 0.9896], ["H", "2i", 0.4674, 0.5841, 0.7183], ["H", "2i", 0.4998, 0.7776, 0.316], ["P", "2i", 0.2201, 0.6099, 0.4128], ["O", "2i", 0.2077, 0.1841, 0.5865], ["O", "2i", 0.2117, 0.4308, 0.4206]], "relaxed_in": "r²SCAN+rVV10", "starting_structure": "a measured one from the Crystallography Open Database"}, "values": {"r²SCAN_gap_without_the_coupling_eV": 4.38, "r²SCAN_gap_with_the_coupling_eV": 4.38, "valence_top_at": "zone-boundary point k = (0, 0.5, 0)", "conduction_bottom_at": "near k = (−0.46, 0.25, 0.17)", "valence_spin_splitting_meV": 0, "valence_spin_splitting_coefficient_α_eV_Å": 0, "conduction_spin_splitting_meV": 0, "conduction_spin_splitting_coefficient_α_eV_Å": 0}, "ground_state": {"method": "r²SCAN+rVV10", "program": "dft", "energy_above_hull_meV_per_atom": 126, "magnetic_order": "none"}, "notes_on_the_results": {"notes": ["Without the coupling, neither edge is a threefold level that lies clear of the other bands, so no split-off energy is given.", "The remaining notes are on the crystal's structure and ground state.", "Its volume ends 6% smaller than in the measured structure from which it began. The calculation leaves out thermal and zero-point expansion."]}, "run_times": {"this_property": ["r²SCAN single point, 2 runs (70 atoms): 8 s (24 k-points) and 14 s (72 k-points) on 16 vCPUs (AMD EPYC).", "r²SCAN single point with band energies, 3 runs (70 atoms, 24 k-points): from 7 s (bands at 15 k-points) to 62 s (bands at 110 k-points) on 16 vCPUs, summing to 1.8 min.", "r²SCAN+SOC single point with band energies (70 atoms, 24 k-points, with a search for the band edges over many further k-points): 21 s on 16 vCPUs (AMD EPYC).", "Together these used 40 vCPU-minutes."]}}